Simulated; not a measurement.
{"formula": "CsScMo2O8", "space_group": "P-3m1", "property": "point defect", "of": {"defect": "O vacancy", "site": ["O", "6i", 0.1662, 0.8338, 0.3464]}, "method": {"name": "DD-RSH-CAM supercell at one k-point, with the atoms held where r²SCAN left them after a search in PBEsol, and corrected for its size", "program": "VASP 6.6.1, with our DFT code for the band gap and the permittivities, and pydefect 0.10.1 for the correction", "known_error": "Seven anion vacancies' levels were 0.2 eV from measured ones on average."}, "notes": ["Charges from +2 to 0 were calculated, in a supercell of 48 atoms whose images lie 10.0 Å apart. There, at one mean-value k-point, away from Γ, VASP relaxed nine defect structures with PBEsol, and then, with r²SCAN, the best at each charge that the defect held. A relaxation stops, often at its first step in the second functional, once it is predicted to gain under 4 meV more in the first or 8 meV in the second, and that gain is counted. One that runs out of steps may have up to 50 meV left. The size correction (after Kumagai and Oba) uses a static permittivity of 5.5 to 8.4 by axis. Of two sites it is on the one that is lowest at a charge of +2, by 2.57 eV in PBEsol. Its other charges were started only there, and on another site its levels may differ.", "VASP then ran DD-RSH-CAM on three of the defect's structures and on the perfect cell, with the atoms held. Those are the states that were stable in r²SCAN or might become so, and the hybrid hasn't tested any other charge. The valence-band top is the perfect cell's highest level, moved by r²SCAN's step from its k-point to the true top, and the gap of 7.6 eV is DD-RSH-CAM's by our DFT code. DD-RSH-CAM's share of exact exchange falls from 100% at short range to 34% at long range, which is the inverse of the crystal's electronic permittivity, and is half way between at 0.4 Å. Where a band edge is made of d levels whose shell isn't full, DD-RSH-CAM's gap can be far too wide: by 1 to 3 eV in the monoxides from MnO to NiO (Liu et al., 2020, J. Phys.: Condens. Matter 32, 015502). In our tests it is 0.7 eV too wide in TiO₂, whose shell is empty, and in LiCoO₂, whose cobalt has no moment, it is 6.5 eV where HSE06 gives 4.2.", "The remaining notes are on the crystal's structure and ground state.", "In a wide-gap oxide of Ti, V, Nb, Ta, Mo or W, the gap in r²SCAN is typically 0 to 15% below the measured edge of absorption, by our tests."], "caution": "Some of these results are doubtful; see the notes after them.", "structure": {"cell": {"a": 5.837, "c": 8.083}, "sites": [["Cs", "1a", 0, 0, 0], ["Sc", "1b", 0, 0, 0.5], ["Mo", "2d", "1/3", "2/3", 0.2777], ["O", "2d", "1/3", "2/3", 0.0646], ["O", "6i", 0.1662, 0.8338, 0.3464]], "relaxed_in": "r²SCAN", "starting_structure": "a calculated one from the Materials Cloud three-dimensional crystals database, as copied in the data set Massive Atomic Diversity"}, "values": {"host_band_gap_eV": 7.61, "stable_charges": [2, 1, 0], "further_charges_may_be_stable": true, "transition_levels": [{"charges": "+2/+1", "above_valence_band_eV": 4.06, "below_conduction_band_eV": 3.55}, {"charges": "+1/0", "above_valence_band_eV": 6.14, "below_conduction_band_eV": 1.47}]}, "ground_state": {"method": "r²SCAN", "program": "our DFT code", "energy_above_hull_meV_per_atom": 0, "magnetic_order": "none"}, "notes_on_the_results": {"notes": ["As the Fermi level rises through the gap, the defect's charge goes from +2 to +1, then 0. (+2/+1) lies 4.06 eV above the valence-band top and 3.55 eV below the conduction-band bottom. (+1/0) lies 6.14 eV above the valence-band top and 1.47 eV below the conduction-band bottom. No negative state was found to be stable in the gap.", "Counting from the valence-band top, the study from r²SCAN's energies, in HSE06's gap of 5.2 eV, has (+2/+1) at 2.90 eV; (+1/0) at 4.36 eV. That puts (+2/+1) 2.31 eV and (+1/0) 0.85 eV below HSE06's conduction-band bottom.", "At a charge of +2, one O atom nearby moves 1.8 Å, to lie between two empty sites, and then has 1 Mo at 1.69 Å, while 2 other O atoms move 1.1 Å towards the site. At a charge of +1, with one unpaired electron and 83% of the atoms' spin on one Mo, one O atom nearby moves 2.7 Å, into the empty site (so that the vacancy is then on that atom's site), and then has 1 Mo at 1.81 Å and 1 Sc at 2.11 Å. At a charge of 0, its nearest Mo (at first 1.78 Å away) moves about 0.2 Å inwards, and its nearest Sc (at first 2.09 Å away) moves about 0.1 Å inwards.", "At a charge of +2, DD-RSH-CAM leaves a force of 1.6 eV/Å, net of any in the perfect cell, on an atom, so that state might gain up to some tenths of an eV by relaxing.", "No run was made at a negative charge, since the search stops where PBEsol shows no level of the defect's own for more electrons, so such a state isn't ruled out.", "At a charge of +1 the vacancy has moved from the site that is named to a neighbouring one, which may be of another kind. Only the nearest neighbours are listed, so longer bonds may be left out."]}, "run_times": {"this_property": ["Our DFT code, r²SCAN DFPT permittivity and Born charges with their ground state (12 atoms, 48 k-points, further k-points of its own for the field's response): 13 s on 16 vCPUs (AMD EPYC).", "Our DFT code, RPA@r²SCAN dielectric matrix at one q-point with its ground state (12 atoms, 4 k-points, 995 empty bands, 150 eV screening cutoff): 22 s on 16 vCPUs (Intel Xeon).", "Our DFT code, DD-RSH-CAM single point (12 atoms, 36 k-points): 33 s on 16 vCPUs (AMD EPYC).", "Our DFT code, r²SCAN single point (12 atoms, 48 k-points): 6 s on 4 vCPUs (AMD EPYC).", "Our DFT code, HSE06 single point (12 atoms, 36 k-points): 18 s on 16 vCPUs (AMD EPYC).", "Our DFT code, r²SCAN single point with band energies (12 atoms, 100 k-points, bands at 4 k-points): 7 s on 4 vCPUs (AMD EPYC).", "Our DFT code, r²SCAN DFPT Γ-point phonons, permittivity and Born charges with their ground state (12 atoms, 48 k-points, further k-points of its own for the field's response): 25 s on 16 vCPUs (AMD EPYC).", "pydefect, finite-size charge corrections, 9 runs: 2 to 7 s each on 4 vCPUs, summing to 31 s.", "Its runs, timed or not, include those on the perfect crystal, and the semilocal search for the defect's structures."]}}